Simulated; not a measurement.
{"subject": "Diffusion of one Mo adatom on Pt(111) with a quarter monolayer of I", "series": ["Adatoms on Pt(111) with a quarter monolayer of I, in which the adatom changes", "Mo adatoms on Pt(111), with a quarter monolayer of an adsorbate, in which the adsorbate changes"], "substrate": "The cell has Pt₆₄I₄ and one adatom, in 11.08 × 11.08 Å at 60°, and is 24.2 Å high. It was cut from the fcc crystal (a = 3.918 Å in PBEsol), with close-packed rows along x, and its lowest 32 atoms are held. The added element's arrangement is a chosen model, p(2×2) and begun in the fcc hollows, and wasn't compared with others, such as mixed, clustered or misfitted ones. The clean slab was relaxed in each semilocal method, also from one random shake, which found nothing lower by over 0.02 eV. No other reconstruction was tried, whatever the real face does.", "method": {"PBEsol": "Plane-wave PAW in the DFT code, with a cutoff of 420 eV (the middle of a smooth one), 3 × 3 k-points centred on Γ, Gaussian smearing of 0.15 eV extrapolated to zero, and a dipole correction. Spin is collinear, with a free moment. Each site and saddle is converged to 0.03 eV/Å on DFT's own forces, and each saddle's DFT curvature along its path is negative or nearly zero, unless a doubt says otherwise. Forces had an SCF tolerance of 1e-6 eV an atom, which is looser than the default. Each energy had the default, and the program's search for lower electronic states. In a magnetic slab that search keeps the order of the slab's moments.", "r²SCAN+rVV10": "Converged in the same way at its own lattice constant (+0.2%), with a cutoff of 570 eV. PBEsol's points didn't give its barriers, so it had a search of its own, from those paths.", "RPBE": "Converged in the same way at its own lattice constant (+1.9%), with a cutoff of 420 eV. PBEsol's points didn't give its barriers, so it had a search of its own, from those paths.", "search": "The learned potential PET-MAD-S v1.6.0 and then PET-OMAD-S v1.0.0, corrected to this case's 43 PBEsol points, proposed the structures. From 10 unlike places it found 5 sites and traced 10 paths between sites. Exchange with the surface's atoms isn't covered. Every energy here is DFT's, but which sites a saddle joins, and the stability of each point in other directions, rest on that corrected potential.", "left_out": "The energies have no zero-point or thermal part, and no spin–orbit coupling. The cell is neutral, and the surface has no defects but those named."}, "known_errors": ["No measurement on a strained, capped, alloyed or partly covered metal was compared. Against 87 measured barriers on flat faces, mostly of metals, r²SCAN+rVV10's median error is 26% (0.08 eV), more often too high than too low, which misses our mark of 20%. Between cases that share an adatom or a substrate and differ by over 0.1 eV, it has the right order in 169 of 186 pairs, with a mean error of 47% of the mean difference. The measurements have errors too, and those of different laboratories sometimes differ severalfold. On the 67 that all three have, the median errors are 25% in r²SCAN+rVV10, 26% in PBEsol and 19% in RPBE.", "Against 26 measured adsorption energies of metal atoms, nearly all on metals, r²SCAN+rVV10's median error is 26% (0.53 eV; always guessing the measured median gives 15%), and it binds too strongly in 21. That misses our mark of 10%.", "A harder search from other starts, begun on another potential, was made for 24 random cases of this sort. It changed none of 31 barriers by over 0.03 eV, and 2 more had a value in only one of the searches. Rearranged structures are only met by chance, and it met one over 0.1 eV below the usual search's lowest in 1 of those cases. In one its lowest site was 1.6 eV (20%) higher.", "In 15 random cases on flat metals, two more layers with a finer k-mesh and more vacuum changed barriers by a mean of 0.01 eV (2% of their mean size) and at most 0.03 eV, and adsorption energies by a mean of 0.04 eV (1% or less of their mean size) and at most 0.14 eV. In 1 case the larger cell gave no barrier. In one more the two cells' lowest sites were unlike structures, 2.8 eV apart.", "In 11 random cases on flat metals, a wider cell changed barriers by a mean of 0.01 eV (3% of their mean size) and at most 0.07 eV, and adsorption energies by a mean of 0.04 eV (1% of their mean size) and at most 0.11 eV. In one more the two cells' lowest sites were unlike structures, 1.1 eV apart."], "meanings": "An adsorption energy is from the clean slab and the free atom, and is negative where the atom binds. A barrier for hopping is the highest saddle on the lowest route that was found from the adatom's lowest site to a copy of it, less that site's energy. A structure counts as rearranged, and not as a site, if an atom of the slab has left its place, or if the adatom lies over 2 Å below where it would touch the slab from above (by covalent radii). The capping I isn't counted in that height, so a site may lie between the caps or under them. At a site the I may have moved to the next hollow, but not off the slab.", "doubts": ["Some of these results are doubtful; see the notes after them."], "energies_eV": {"barrier for hopping, in the easiest direction": {"PBEsol": 0.588, "r²SCAN+rVV10": 0.434}, "adsorption energy": {"PBEsol": -6.302, "r²SCAN+rVV10": -5.438}}, "not_found": ["RPBE has no barrier for hopping in the easiest direction, as the starts that were followed sank or reacted on the learned potential. That is no proof that DFT has no site on the surface."], "agreement_between_methods": ["The barrier for hopping spans 0.154 eV among these 2 methods, or 30% of their mean size.", "The adsorption energy spans 0.864 eV among these 2 methods, or 15% of their mean size.", "They agree on the sign of each energy that more than one of them gives."], "routes_in_PBEsol": {"barrier for hopping, in the easiest direction": "Routes of this height span the whole plane. On the corrected potential one of them has 6 moves, of 0.2, 1.2, 0.2, 1.2, 1.7 and 1.2 Å, and advances by (-2.8, -4.8) Å. A move of under 0.3 Å is the surface's own rearrangement, such as a dimer's flip."}, "sites_and_saddles_in_PBEsol": {"lowest site": {"nearest_neighbours_A": "1 Pt at 2.33, 1 Pt at 2.34, 1 I at 2.61, 1 I at 2.62", "height_over_the_clean_slab's_outermost_atom_A": -0.38, "most_displaced_atom_of_the_slab": "I, by 1.71 Å, with its neighbours 1 Mo at 2.61, 1 Pt at 2.74 Å", "adatom's_Bader_charge_e": 1.07, "adatom's_Hirshfeld_moment_muB": 0.0, "change_in_the_work_function_eV": 0.03, "atoms_around_the_adatom_A": "Mo 0.00 0.00 0.00; Pt -0.73 1.40 -1.71; Pt 0.77 -1.33 -1.76; I -2.02 -1.23 1.10; I 2.01 1.25 1.13; Pt 2.07 1.26 -1.63; Pt -2.08 -1.24 -1.63; Pt -3.40 1.19 -1.78; Pt 0.73 0.42 -3.99; Pt 3.50 -1.15 -1.77; Pt -0.72 -3.62 -1.78; Pt 0.75 3.65 -1.79"}, "saddle of the hop": {"energy_over_the_lowest_site_eV": 0.588, "nearest_neighbours_A": "1 Pt at 2.35, 1 I at 2.63, 1 Pt at 2.65, 1 I at 2.67, 1 Pt at 2.69, 1 I at 2.76", "height_over_the_clean_slab's_outermost_atom_A": -0.27, "most_displaced_atom_of_the_slab": "I, by 2.86 Å, with its neighbours 1 Mo at 2.67, 1 Pt at 2.73 Å", "adatom's_Bader_charge_e": 1.06, "adatom's_Hirshfeld_moment_muB": 0.0, "change_in_the_work_function_eV": 0.22, "adatom's_rough_share_of_the_motion_along_the_path": 0.45, "atoms_around_the_adatom_A": "Mo 0.00 0.00 0.00; Pt 1.09 0.44 -2.04; I -2.35 0.73 0.95; Pt -1.90 0.36 -1.82; I 1.75 -1.84 0.84; Pt -0.47 -1.99 -1.74; I 1.58 2.12 0.78; Pt -0.47 2.74 -1.90; Pt 2.33 -2.04 -1.82; Pt 2.38 2.77 -1.74; Pt -0.45 -0.41 -4.14"}, "other site 1": {"energy_over_the_lowest_site_eV": 0.02, "nearest_neighbours_A": "2 Pt at 2.41, 1 I at 2.62, 2 I at 2.74, 1 Pt at 2.87", "height_over_the_clean_slab's_outermost_atom_A": -0.32, "most_displaced_atom_of_the_slab": "I, by 1.91 Å, with its neighbours 1 Mo at 2.62, 1 Pt at 2.73 Å", "adatom's_Bader_charge_e": 1.05, "adatom's_Hirshfeld_moment_muB": 0.0, "change_in_the_work_function_eV": 0.19, "atoms_around_the_adatom_A": "Mo 0.00 0.00 0.00; Pt -1.54 -0.18 -1.85; Pt 1.54 -0.18 -1.85; I 0.00 -2.41 1.04; I 1.90 1.80 0.81; I -1.90 1.80 0.81; Pt 0.00 2.18 -1.86; Pt 0.00 -2.55 -1.69; Pt -2.81 2.22 -1.69; Pt 2.81 2.22 -1.69"}}, "in_the_other_searches": {"r²SCAN+rVV10": {"lowest site": {"nearest_neighbours_A": "2 Pt at 2.60, 1 Pt at 2.62, 1 I at 2.75, 2 I at 2.76", "size_of_the_adatom's_moment_muB": 1.99}, "saddle of the easiest hop": {"nearest_neighbours_A": "1 Pt at 2.48, 1 Pt at 2.49, 1 I at 2.62, 1 I at 2.71, 1 Pt at 2.74, 1 I at 2.94", "size_of_the_adatom's_moment_muB": 1.3}}}, "clean_surface": {"work_function_eV": {"PBEsol": 4.4, "r²SCAN+rVV10": 4.56, "RPBE": 4.46}, "largest_Hirshfeld_moment_of_an_atom_muB": {"PBEsol": 0.0, "r²SCAN+rVV10": 0.38, "RPBE": 0.0}}, "free_atom": {"moment_muB": {"PBEsol": 6.0, "r²SCAN+rVV10": 6.0, "RPBE": 6.0}}, "notes_on_the_results": {"doubts": ["The search in r²SCAN+rVV10 ended with a site or path that DFT hadn't converged and that might change a barrier.", "In r²SCAN+rVV10 a path between sites that is lower than the hop leads down into a rearranged structure, on the corrected potential. It wasn't counted as a hop, so the atom may well sink or react before it hops, and no rates are given.", "The separate search in r²SCAN+rVV10 gave a lower barrier for hopping in the easiest direction. Its saddle isn't quite PBEsol's, so the difference may be a missed path's, and not the functional's.", "The methods give the adatom unlike spins at its lowest site, with 0.0 μB in PBEsol and 2.0 μB in r²SCAN+rVV10.", "The clean slab is magnetic in r²SCAN+rVV10 (up to 0.38 μB on an atom), but not in PBEsol and RPBE. That magnetism may be an error of the functional, which its values then carry."]}, "run_times": ["r²SCAN+rVV10 relaxation of a bulk metal in the DFT code (1 atoms): 10 s on 8 vCPUs (AMD EPYC).", "r²SCAN+rVV10 relaxation of a clean slab (68 atoms): 1,825 s on 16 vCPUs (AMD EPYC).", "PBEsol relaxation of a bulk metal in the DFT code (1 atoms): 7 s on 8 vCPUs (AMD EPYC).", "PBEsol relaxation of a clean slab, 2 runs (68 atoms): 100 to 402 s each on 16 vCPUs (AMD EPYC).", "search for sites and paths on the learned potential PET-MAD-S v1.6.0 (69 atoms): 988 s on 8 vCPUs (AMD EPYC).", "PBEsol single points that steer the search in the DFT code, 14 runs (69 atoms): 145 to 769 s each on 16 vCPUs (AMD EPYC, AMD EPYC 9755, Intel Xeon, Intel Xeon 6975P-C).", "search for sites and paths on the learned potential PET-OMAD-S v1.0.0, corrected to the DFT points so far, 12 runs (69 atoms): 59 to 2,241 s each on 8 vCPUs (AMD EPYC, Intel Xeon).", "search for sites and paths on the learned potential PET-OMAD-S v1.0.0, corrected to the DFT points so far, 2 runs (69 atoms): 352 to 1,246 s each on 16 vCPUs (AMD EPYC, Intel Xeon).", "PBEsol points that settle a minimum, and its search for lower states, in the DFT code, 3 runs (69 atoms): 453 to 1,164 s each on 16 vCPUs (AMD EPYC, Intel Xeon).", "PBEsol points that settle a saddle, and its search for lower states, in the DFT code, 2 runs (69 atoms): 437 to 1,320 s each on 16 vCPUs (AMD EPYC, Intel Xeon).", "PBEsol single point of a clean slab, with the search for lower states, in the DFT code (68 atoms): 254 s on 16 vCPUs (Intel Xeon).", "PBEsol states of a free atom in the DFT code (1 atoms): 10 s on 8 vCPUs (AMD EPYC).", "r²SCAN+rVV10 single point of a clean slab, with the search for lower states, in the DFT code (68 atoms): 5,589 s on 16 vCPUs (Intel Xeon).", "r²SCAN+rVV10 states of a free atom in the DFT code (1 atoms): 34 s on 8 vCPUs (AMD EPYC).", "r²SCAN+rVV10 points that settle a minimum, and its search for lower states, in the DFT code (69 atoms): 3,767 s on 16 vCPUs (Intel Xeon).", "r²SCAN+rVV10 points that settle a saddle, and its search for lower states, in the DFT code (69 atoms): 1,735 s on 16 vCPUs (Intel Xeon).", "r²SCAN+rVV10 points that settle a minimum, and its search for lower states, in the DFT code, 3 runs (69 atoms): 81 to 126 s each on one H100.", "r²SCAN+rVV10 single points that steer the search in the DFT code, 23 runs (69 atoms): 43 to 74 s each on one H100.", "r²SCAN+rVV10 points that settle a saddle, and its search for lower states, in the DFT code, 6 runs (69 atoms): 77 to 194 s each on one H100.", "RPBE relaxation of a bulk metal in the DFT code (1 atoms): 8 s on 8 vCPUs (AMD EPYC).", "RPBE relaxation of a clean slab, 2 runs (68 atoms): 89 to 585 s each on 16 vCPUs (AMD EPYC).", "RPBE single point of a clean slab, with the search for lower states, in the DFT code (68 atoms): 395 s on 16 vCPUs (AMD EPYC).", "RPBE states of a free atom in the DFT code (1 atoms): 9 s on 8 vCPUs (AMD EPYC).", "RPBE points that settle a minimum, and its search for lower states, in the DFT code, 5 runs (69 atoms): 528 to 1,439 s each on 16 vCPUs (AMD EPYC, Intel Xeon).", "RPBE points that settle a saddle, and its search for lower states, in the DFT code (69 atoms): 340 s on 16 vCPUs (Intel Xeon).", "RPBE single points that steer the search in the DFT code, 3 runs (69 atoms): 262 to 307 s each on 16 vCPUs (AMD EPYC 9755, Intel Xeon 6975P-C).", "PBEsol points that settle a minimum, and its search for lower states, in the DFT code (69 atoms): 71 s on one H100."]}